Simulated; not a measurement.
{"formula": "ZrCo3B2", "space_group": "R-3m", "property": "Bader charges", "method": {"name": "r²SCAN, with Bader's analysis of the density", "program": "our DFT code", "known_error": "In our tests on over 100 crystals, our DFT code's and VASP's mean charges of an element differed by 0.01 e in the median, and by about 0.3 e at most, in perchlorates, where our DFT code's match a calculation with all the electrons."}, "notes": ["Sites are numbered by element in the order of the structure's list, and are given only where an element's atoms differ by 0.05 e or more.", "A Bader charge is not an oxidation state: in a salt it's usually smaller, and in an alloy it also counts how the atoms share the space.", "Our own script averages the atoms' charges, and gives any maximum of the density on a bond between two like atoms of a non-metal or metalloid to those atoms.", "Electrons between the atoms, as in an electride, count as an atom's unless the density has a maximum there.", "The remaining notes are on the crystal's structure and ground state.", "A measured crystal that otherwise matches it is reported with a distortion to a lower symmetry, which the calculated one lacks.", "r²SCAN puts the magnetic metals Cr, Fe and Co too low in energy beside many of their compounds, so one that has been made can seem unstable, most of all where that element is among its competing phases."], "values": {"mean_charges_e": {"Zr": 1.68, "Co": -0.26, "B": -0.45}, "charges_of_unlike_sites_e": {"Zr1": 1.59, "Zr2": 1.73, "Co1": -0.18, "Co2": -0.3}, "mean_basin_volumes_Å3": {"Zr": 12.2, "Co": 10.8, "B": 7.8}}, "structure": {"cell": {"a": 8.343, "c": 8.998}, "sites": [["Zr", "3a", 0, 0, 0], ["Zr", "6c", 0, 0, 0.3298], ["Co", "9d", 0.5, 0, 0.5], ["Co", "18h", 0.1659, 0.8341, 0.5274], ["B", "18f", 0.3746, 0, 0]], "relaxed_in": "r²SCAN", "starting_structure": "a measured one from the Crystallography Open Database"}, "ground_state": {"method": "r²SCAN", "program": "our DFT code", "energy_above_hull_meV_per_atom": 47, "magnetic_order": "none"}, "notes_on_the_results": {"notes": ["The remaining notes are on the crystal's structure and ground state.", "The crystal's relaxation began in space group R-3 with 18 atoms in the primitive cell, and ended within 0.03 Å of the higher symmetry of space group R-3m."]}, "run_times": {"this_property": ["Our DFT code, r²SCAN single point with Bader charges (18 atoms, 540 k-points): 23 s on 16 vCPUs (AMD EPYC)."]}}